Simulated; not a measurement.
{"formula": "NiCu2Au8", "space_group": "C2/m", "property": "plasma frequency and Fermi velocity", "method": {"name": "r²SCAN", "program": "The DFT code and BoltzTraP2 26.3.1", "known_error": "In our tests on 28 metals, its plasma frequencies missed the measured ones by 13% in the median and were mostly too high, most of all in the magnets Fe and FeSn, at 1.7 and 2.6 times the measured."}, "notes": ["The sums over the Fermi surface are at 300 K, without spin–orbit coupling. The plasma frequency is Drude's, unscreened. All electrons are taken to have one mean free path λ, which isn't calculated. Correlations that make electrons heavier are left out.", "These are the figures of the magnetic order that is given, and can change much with that order."], "caution": "Some of these results are doubtful; see the notes after them.", "values": {"plasma_frequency_eV": 5.7, "rms_fermi_velocity_1e5_m_per_s": 7.3, "resistivity_times_mean_free_path_1e-16_ohm_m2": 11.7, "lowest_plasma_frequency_eV": 5.43, "highest_plasma_frequency_eV": 6.05, "resistivity_times_mean_free_path_along_best_axis_1e-16_ohm_m2": 10.7, "resistivity_times_mean_free_path_along_worst_axis_1e-16_ohm_m2": 12.8}, "structure": {"cell": {"a": 14.101, "b": 4.087, "c": 6.364, "beta": 107.68}, "sites": [["Ni", "2a", 0, 0, 0], ["Cu", "4i", 0.2756, 0, 0.3614], ["Au", "4i", 0.0991, 0, 0.4536], ["Au", "4i", 0.1785, 0, 0.9191], ["Au", "4i", 0.3567, 0, 0.8019], ["Au", "4i", 0.4558, 0, 0.2652]], "relaxed_in": "r²SCAN", "starting_structure": "a calculated one from the Alexandria database"}, "ground_state": {"method": "r²SCAN", "program": "dft", "energy_above_hull_meV_per_atom": 44, "magnetic_order": "antiferromagnetic", "kind_of_order_is_decided_in_this_method": false}, "notes_on_the_results": {"notes": ["The plasma frequency is 6.05 eV along b, 5.60 at 25° from the normal to the ab plane and 5.43 at 5° from [10−1], with a root mean square of 5.70. On their own k-mesh, these sums have 0.37 states per eV and atom at the Fermi level.", "The resistivity times λ is 10.7 × 10⁻¹⁶ Ω m² along b, 11.8 at 3° from the normal to the ab plane and 12.8 at 3° from a, with a harmonic mean of 11.7.", "These figures aren't quite converged: between the two densest k-meshes that were used, the lowest, the middle and the highest plasma frequency differ by 0.29, 0.33 and 0.35 eV, and their root mean square by 6%.", "A check of the slopes at some points suggests that the interpolation makes the plasma frequency about 4% too low.", "The remaining notes are on the crystal's structure and ground state.", "The magnetic order is undecided, since the lowest states are too close to rank with confidence. Only some starts reach its moments, and DFT often gives such a metal moments that the real one lacks, so this one's may not be real."]}, "run_times": {"this_property": ["r²SCAN single point with band energies, 53 runs (22 atoms, 288 k-points, spin-polarised): from 1.8 min (bands at 162 k-points) to 7.7 min (bands at 257 k-points) on 16 vCPUs, summing to 3.0 h.", "BoltzTraP2, band interpolation and Boltzmann transport, 4 runs (22 atoms, 18 bands): from 16 s (110 irreducible k-points) to 67 s (2,434 irreducible k-points) on 4 vCPUs (AMD EPYC), summing to 2.0 min.", "BoltzTraP2, band interpolation and Boltzmann transport (22 atoms, 18 bands, 7,202 irreducible k-points): 2.1 min on 32 vCPUs (Intel Xeon).", "Together these used 50 vCPU-hours."]}}